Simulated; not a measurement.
{"formula": "KTlSn2F6", "space_group": "C2/c", "property": "relaxed structure and formation energy", "method": {"name": "r²SCAN", "program": "our DFT code", "known_error": "On oxides and halides in our tests, it missed measured formation enthalpies by 0.07 eV per atom and volumes by 1% on average. Its competing phases and elements may have used any of our builds. Put on one zero, their energies agreed within 0.13 meV per atom in nine of ten, but about one magnetic run in fifty ended in another state."}, "notes": ["The values with spin–orbit coupling rest on a further run, with no atom moved. All the others leave it out. In our tests on six compounds, our DFT code and VASP differed by 0.01 eV per atom on average in the coupling's effect on the formation energy.", "The hull is built from a list of measured and predicted phases of these elements, in the same method. Most of those were relaxed by a learned potential and then loosely by DFT, which in a few left the potential's cell as it was.", "Without spin–orbit coupling, which lowers free atoms of Tl, Pb, Bi and Po, the cohesive energy is too high.", "A label such as F1 counts that element's sites, in the structure's order.", "The formation energy is relative to bcc K, hcp Tl, grey Sn and F₂ molecules.", "Our list of phases has no other structure of this formula, so none was compared.", "Without spin–orbit coupling, the gap in r²SCAN of a halide of Tl or Pb is typically about 10% too narrow.", "With spin–orbit coupling a gap in r²SCAN is usually too narrow, so it needn't be nearer the real one than the gap without."], "structure": {"cell": {"a": 10.002, "b": 12.7, "c": 6.37, "beta": 91.12}, "sites": [["K", "4e", 0, 0.1135, 0.25], ["Tl", "4e", 0, 0.6742, 0.25], ["Sn", "8f", 0.2026, 0.4031, 0.299], ["F", "8f", 0.136, 0.284, 0.1105], ["F", "8f", 0.1428, 0.1852, 0.5855], ["F", "8f", 0.1663, 0.0415, 0.918]], "relaxed_in": "r²SCAN", "before_relaxation": {"source": "a calculated one from the Alexandria database", "space_group": "C2/c", "cell": {"a": 10.88, "b": 12.428, "c": 6.318, "beta": 90.57}, "sites": [["K", "4e", 0, 0.1229, 0.25], ["Tl", "4e", 0, 0.6506, 0.25], ["Sn", "8f", 0.2209, 0.3996, 0.3112], ["F", "8f", 0.1347, 0.2959, 0.0954], ["F", "8f", 0.1387, 0.2042, 0.5907], ["F", "8f", 0.1563, 0.0378, 0.9105]]}}, "values": {"formation_energy_eV_per_atom": -2.433, "energy_above_hull_meV_per_atom": 42, "cohesive_energy_eV_per_atom": 3.91, "band_gap_eV": 3.3, "gap_is_direct": false, "least_direct_gap_eV": 3.35, "density_g_per_cm3": 4.88, "volume_Å3_per_atom": 20.22, "magnetic_order": "none", "formation_energy_with_spin_orbit_eV_per_atom": -2.41, "band_gap_with_spin_orbit_eV": 3.11, "least_direct_gap_with_spin_orbit_eV": 3.12, "dimensions_of_bonding": 3, "is_polar": false, "nearest_neighbours_Å": {"Sn–F": 2.04, "Tl–F": 2.53, "K–F": 2.71}, "neighbours": {"K": "8 F at 2.71 to 2.87 Å [KF₈ square antiprism]", "Tl": "4 F (2 at 2.53 and 2 at 2.70 Å) [TlF₄, all to one side, with angles of 78, 86, 90 and 157°]", "Sn": "4 F (2 at 2.04, 1 at 2.05 and 1 at 2.82 Å) [SnF₃ trigonal pyramid; 1 more F at 3.38 Å]", "F1": "1 Sn at 2.04 Å, 1 Tl at 2.70 Å and 1 K at 2.72 Å", "F2": "1 Sn at 2.04 Å, 1 Tl at 2.53 Å and 1 K at 2.71 Å", "F3": "2 Sn at 2.05 and 2.82 Å and 2 K at 2.78 and 2.87 Å"}, "shortest_distances_of_other_pairs_Å": {"Tl–Sn": 3.68}, "lowest_mixture_of_other_formulas": [{"formula": "KSnF3", "space_group": "P-1", "share_of_atoms": 0.5, "formation_energy_eV_per_atom": -2.711, "structure_is_from": "the Materials Project"}, {"formula": "TlSnF3", "space_group": "Cc", "share_of_atoms": 0.5, "formation_energy_eV_per_atom": -2.239, "structure_is_from": "the Materials Project"}], "energy_above_that_mixture_meV_per_atom": 42}, "notes_on_the_results": {"notes": ["DFT reaches this structure both by itself and after a learned potential has taken the relaxation's first steps. No distortion of lower symmetry was looked for, except any that an order of spins or orbitals brings, so the crystal may be unstable against one.", "Through its 4 F, Tl shares corners with 4 Sn. Through its 4 F, Sn shares corners with 2 Tl and 2 Sn (Sn–F–Sn 110°). That count leaves out K.", "No moments survive from a start with parallel spins.", "The band gap is indirect, from a point near k = (0.6, 0, −0.23) to the zone-boundary point k = (0.5, 0.5, 0). The least direct gap lies at Γ. Here k is in the reciprocal axes of the conventional cell."]}, "run_times": {"relaxation_and_ground_state": ["The learned potential PET-MAD, first guess at the structure, which DFT may not use (20 atoms): 24 s on 4 vCPUs (AMD EPYC).", "Our DFT code, r²SCAN single point, 3 runs (20 atoms): from 15 s (16 k-points) to 41 s (24 k-points, spin-polarised) on 4 vCPUs (Intel Xeon), summing to 94 s.", "Our DFT code, r²SCAN relaxation, 4 runs (20 atoms): from 10 s (24 k-points, 8 steps) to 14 s (16 k-points, 9 steps) on 16 vCPUs (Intel Xeon), summing to 48 s.", "Our DFT code, r²SCAN single point with band energies, 2 runs (20 atoms, 24 k-points): 10 s (bands at 23 k-points) and 12 s (bands at 46 k-points) on 16 vCPUs (Intel Xeon).", "Our DFT code, r²SCAN single point with band energies (20 atoms, 24 k-points, bands at 15 k-points): 33 s on 4 vCPUs (Intel Xeon).", "Our DFT code, r²SCAN+SOC single point with band energies, 2 runs (20 atoms, 16 k-points): 19 s (bands at 10 k-points) and 24 s (with a search for the band edges over many further k-points) on 16 vCPUs (Intel Xeon).", "Together these used 40 vCPU-minutes."]}}